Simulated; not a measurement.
{"formula": "TiSiO4", "space_group": "F-43m", "property": "infrared spectrum", "method": {"name": "r²SCAN, from the harmonic vibrations at Γ and the Born charges", "program": "dft", "known_error": "In our tests of r²SCAN on 200 measured infrared and Raman lines of 41 crystals, half of the frequencies were within 1.6% and nine in ten within 7%, soft ones worst, but no intensity was compared with a measurement."}, "notes": ["Only a few kinds of bond are examined in naming a mode's motion, so it may also stretch others.", "The lines are at their harmonic, transverse frequencies, and a negative one is imaginary. Stability away from Γ wasn't calculated. Intensities are areas, averaged over directions and for a mole of the formula as it's written. A relative one has the largest as 100, and is null where symmetry forbids the line. Only the main shares of the kinetic energy are given.", "The remaining notes are on the crystal's structure and ground state.", "In a wide-gap oxide of Ti, V, Nb, Ta, Mo or W, the gap in r²SCAN is typically 0 to 15% below the measured edge of absorption, by our tests."], "caution": "Some of these results are doubtful; see the notes after them.", "values": {"infrared_active_lines": 3, "strongest_line_cm-1": 932, "its_intensity_km_per_mol": 7245, "total_intensity_km_per_mol": 8362, "highest_polar_longitudinal_frequency_cm-1": 1138, "lines": [{"frequency_cm-1": -14, "symmetry": "T1", "relative_intensity": null, "raman_active": false, "kinetic_energy": "O 100%"}, {"frequency_cm-1": 330, "symmetry": "E", "relative_intensity": null, "raman_active": true, "kinetic_energy": "O 100%"}, {"frequency_cm-1": 374, "symmetry": "T2", "relative_intensity": 15, "raman_active": true, "kinetic_energy": "O 69%, Ti 28%"}, {"frequency_cm-1": 628, "symmetry": "T2", "relative_intensity": 0, "raman_active": true, "kinetic_energy": "Si 57%, Ti 35%"}, {"frequency_cm-1": 932, "symmetry": "T2", "relative_intensity": 100, "raman_active": true, "kinetic_energy": "O 77%, Si 19%", "motion": "stretches Si–O"}, {"frequency_cm-1": 1094, "symmetry": "A1", "relative_intensity": null, "raman_active": true, "kinetic_energy": "O 100%", "motion": "stretches Si–O"}]}, "structure": {"cell": {"a": 7.89}, "sites": [["Ti", "4a", 0, 0, 0], ["Si", "4c", 0.25, 0.25, 0.25], ["O", "16e", 0.1316, 0.1316, 0.1316]], "relaxed_in": "r²SCAN", "starting_structure": "a calculated one from the Alexandria database"}, "ground_state": {"method": "r²SCAN", "program": "dft", "energy_above_hull_meV_per_atom": 85, "magnetic_order": "none"}, "notes_on_the_results": {"notes": ["By symmetry, the optical modes are A1 + E, seen in Raman spectra alone; 3T2, seen in both Raman and infrared spectra; and T1, seen in neither.", "The Born charges, as means over directions and each element's atoms, are 4.05 for Ti, 4.49 for Si and −2.13 for O. A line's dipole needn't follow from the mean Born charges, since their principal values run from −4.44 to −0.98 for O. A flat surface's strongest phonon polariton, at which the permittivity is −1, lies at 1081 cm⁻¹.", "The lowest vibration at Γ, at 14i cm⁻¹, is too near zero to tell whether the crystal would distort."]}, "run_times": {"this_property": ["r²SCAN DFPT Γ-point phonons, permittivity and Born charges with their ground state (6 atoms, 4×4×4 k-mesh, further k-points of its own for the field's response): 20 s on 4 vCPUs (AMD EPYC)."]}}